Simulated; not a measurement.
{"formula": "Nb4GeB2P", "space_group": "P-6m2", "property": "optical response and colour of a metal", "method": {"name": "r²SCAN", "program": "dft", "known_error": "In our tests on 21 metals, its reflectance near 633 nm missed the measured one by 4 percentage points in the median, but by 19 to 28 in copper, TiN and AuAl₂, and in an earlier test by 38 in VN."}, "notes": ["The spectrum is that of independent particles, without local fields or spin–orbit coupling. The free electrons' damping isn't calculated, but taken as 0.1 eV. The transitions between bands are smeared by 0.1 eV, and their lifetimes, which would smooth peaks and dips, are left out.", "A reflectance is a flat surface's at normal incidence, and the colour is that of its mirror reflection in daylight. They and ε are means over polarisations. The film is free-standing and has that mean ε, and the sunlight is AM1.5G. The sphere is far smaller than the wavelength, and a value for a range is a mean over photon energy.", "The lowest plasmon is taken as the first energy at which ε₁ rises through zero with an ε₂ under 2, or under 5 if that zero is sharp. The strongest peak of energy loss can lie far higher. Over 8 eV ε₁ often grazes zero, so the plasmon can be many eV wide, and another zero could have counted. Its energy hasn't been tested against measurement."], "structure": {"cell": {"a": 3.32, "c": 12.197}, "sites": [["Nb", "2g", 0, 0, 0.361], ["Nb", "2h", "1/3", "2/3", 0.1586], ["Ge", "1a", 0, 0, 0], ["B", "2i", "2/3", "1/3", 0.2573], ["P", "1d", "1/3", "2/3", 0.5]], "relaxed_in": "r²SCAN", "starting_structure": "a calculated one from the Open Quantum Materials Database"}, "values": {"unscreened_plasma_energy_of_free_electrons_eV": 3.62, "least_unscreened_plasma_energy_over_polarisations_eV": 2.83, "polarisation_of_plasmon_and_onset": "along c", "lowest_plasmon_eV": 20.7, "interband_onset_eV": null, "reflectance_percent": {"450 nm": 45, "550 nm": 49, "633 nm": 54, "650 nm": 53}, "permittivity_at_633_nm": {"ε1": 7.3, "ε2": 23}, "interband_ε2": {"0.5 eV": 29, "0.75 eV": 25, "1 eV": 27, "1.25 eV": 25, "1.5 eV": 24, "2 eV": 22, "3 eV": 16, "5 eV": 15}, "colour_CIELAB": {"L*": 76, "a*": 3, "b*": 5, "C*": 6}, "sunlight_absorbed_by_an_opaque_piece_percent": 48, "daylight_through_a_10_nm_film_percent": 24, "width_of_hyperbolic_range_eV": 0.0, "absorption_of_a_small_sphere_in_water_um2_per_um3": {"400 to 700 nm": 12, "700 to 1350 nm": 4.1}, "mean_interband_ε2_from_800_to_2500_nm": 26}, "ground_state": {"method": "r²SCAN", "program": "dft", "energy_above_hull_meV_per_atom": 68, "magnetic_order": "none"}, "notes_on_the_results": {"notes": ["The free electrons' plasma energy is 3.62 eV (2.8 across c and 4.8 along c). The plasmon is given for light polarised along c, where the crystal conducts best. That polarisation's ε₁ first rises through zero at 0.78 eV, but with an ε₂ of 29 that is too damped to count as a plasmon. The lowest zero that is sharp, or has little loss, is the plasmon at 20.70 eV.", "For light polarised along c, the ε₂ of the transitions between bands is already over 1 at 0.3 eV, the lowest energy that is looked at, so no onset is given. A clear window, in which it stays under 1 just above the plasmon, is looked for only where the plasmon lies under 5 eV.", "At 633 nm, by axis, ε is 12 + 25i across c and −2.5 + 20i along c. Depending on the polarisation, it reflects 52% across c and 56% along c, a contrast of 4 points.", "The absorption of a small sphere of it in water has no strong, clear peak between 0.5 and 5 eV, but rises to 34 μm² per μm³ by 5 eV. The sphere's plasmon needs ε₁ near −3.5 and a small ε₂.", "From 4.55 eV to 5.49 eV, ε₁ is negative for one polarisation and positive for another, and that is the widest of several such stretches. But to count as hyperbolic it has to be larger in size than ε₂ in both, and no such range is 0.05 eV wide. Within that stretch it comes nearest at 5.04 eV, where ε is −2.3 + 15i across c and 2.1 + 14i along c."]}, "run_times": {"this_property": ["r²SCAN single point with independent-particle optics (8 atoms, 676 k-points, 97 bands, k·p interpolation between the k-points): 77 s on 4 vCPUs (AMD EPYC)."]}}